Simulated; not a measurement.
{"formula": "Ba2YGaTe5", "space_group": "Cmc2_1", "property": "the band gap in LAK, TASK, mTASK or HLE17, semilocal stand-ins for a hybrid", "method": {"name": "a meta-GGA made for gaps, starting from the crystal as relaxed in r²SCAN+rVV10", "program": "VASP 6.6.1", "settings": {"functional": "LAK"}, "run_in": "LAK", "in_general": "Each meta-GGA is self-consistent on the ground state's structure and magnetic order, without spin–orbit coupling. Against measured gaps, our mean signed errors for s–p semiconductors and for insulators over 4.5 eV were: TASK +0.1 and −0.5 eV, mTASK +0.4 and +0.5, LAK −0.2 and −2.4, HLE17 −0.3 and −1.7, and r²SCAN −0.6 and −2.5. All were low for oxides with empty d shells, and TASK averaged −0.7 in oxides and fluorides. VASP gives the levels, and our own scripts find the band edges. Any check in GPAW calls Libxc through a wrapper of our own for LAK and HLE17, and makes some of its PAW files afresh."}, "values": {"band_gap_in_LAK_in_eV": 0.89, "excess_of_the_least_direct_gap_over_the_band_gap_in_LAK_in_eV": 0}, "structure": {"cell": {"a": 4.467, "b": 20.16, "c": 14.149}, "sites": [["Ba", "4a", 0, 0.1215, 0], ["Ba", "4a", 0, 0.1268, 0.3612], ["Y", "4a", 0, 0.204, 0.6625], ["Ga", "4a", 0, 0.4405, 0.2609], ["Te", "4a", 0, 0.0439, 0.653], ["Te", "4a", 0, 0.2969, 0.0175], ["Te", "4a", 0, 0.3126, 0.3168], ["Te", "4a", 0, 0.3518, 0.6795], ["Te", "4a", 0, 0.4984, 0.9207]], "relaxed_in": "r²SCAN+rVV10", "starting_structure": "a measured one from the Crystallography Open Database"}, "notes_on_the_results": {"notes": ["Band gap in LAK, by VASP, on the structure that r²SCAN+rVV10 gave: 0.89 eV, direct, at Γ.", "Band gap in r²SCAN+rVV10 itself, by our DFT code in the ground state: 0.70 eV, direct, at Γ."]}, "run_times": {"this_calculation": ["VASP, LAK ground state and band-edge search (18 atoms, 40 k-points): 13 min on 16 vCPUs (AMD EPYC)."]}}